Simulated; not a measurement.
{"material": "amorphous B₀.₇Al₀.₃O₁.₅ on 4H-SiC", "family": "amorphous insulators on GaN and silicon carbide", "design": {"channel": "4H-SiC", "host": "B", "guest": "Al", "share": 0.3, "nitrogen": 0}, "what": "one cell of amorphous B₀.₇Al₀.₃O₁.₅", "formula": "Al15B35O75", "method": "Quenched from the melt with the learned potential PET-MAD, which also gave the vibrations, and relaxed with its cell in r²SCAN (our DFT code). The gap with vibrations is from one snapshot, so its difference from the gap at rest is noisy. A gap is at Γ. It passes over one filled level for every 20 anions, and up to as many empty ones that are spread over fewer than ten atoms. The optical permittivity is from r²SCAN in VASP.", "check_against_measurements": {"summary": "Barriers for holes were compared with 18 photoemission values from three groups, mostly of simple oxides on GaN. A change of insulator within one group's values was 0.63 eV off, against 1.03 eV for predicting no change, but among the metal oxides alone it was hardly better than predicting no change. Barriers for electrons failed the same check (1.6 eV off, no better than no change), and oxynitrides, the interface's own dipole and the other properties are unchecked.", "properties": {"barrier for holes": {"bar": "missed, with an error in a change of 0.63 eV, where 0.5 was allowed and predicting no change gives 1.03", "least_change_taken_as_resolved": "0.65 eV"}}, "failed": {"barrier for electrons": "an error in a change of 1.63 eV, against a bar of 0.50 and 1.60 for predicting no change"}}, "known_limit": "Against 12 measured cases on GaN and SiC, ten of this method's conduction edges were within about 0.8 eV, as often high as low. MgO's was about 3 eV too low, and that of an oxide of Al and Ti 1.5 eV too high. So a change in the barrier for electrons between insulators was no better than predicting none.", "caveats": ["By our own rule, a cell is partly crystallised if its cations' strongest Bragg peak is over half a perfect crystal's. Glassy ones have 0.15 to 0.4 of it, and some lie between.", "The hybrid's gaps of these glasses can miss those of real films by about 2 eV either way. Silica's is 9.9 eV against a measured 8.9 (Afanas'ev and Stesmans, 2000), and MgO's barriers on GaN are 2.3 eV for holes and 0.1 for electrons, against a measured 1.2 and 2.8 (Supardan and colleagues, 2019)."], "quench_ps": 13.8, "partly_crystallised": false, "density_g_cm3": 1.941, "optical_permittivity_zz": 2.104, "gap_ev": {"r2scan": 5.524, "hse06": 6.643, "dielectric_dependent_pbe0": 9.687, "dielectric_dependent_pbe0_with_vibrations": 9.49}, "cations": {"Al": {"anions_around": 4.4, "median_bond_angstrom": 1.796}, "B": {"anions_around": 3.0, "median_bond_angstrom": 1.365}}, "largest_force_left_ev_angstrom": 0.097, "structure_from_learned_potential": {"lattice_angstrom": [[11.987, 0.0, 0.0], [0.0, 11.987, 0.0], [0.0, 0.0, 11.987]], "sites_fractional": [["O", 0.1883, 0.1697, 0.9675], ["O", 0.0793, 0.313, 0.394], ["O", 0.9663, 0.1362, 0.2396], ["O", 0.3369, 0.562, 0.8184], ["B", 0.4782, 0.2653, 0.6754], ["B", 0.708, 0.0815, 0.6897], ["Al", 0.9626, 0.253, 0.3236], ["B", 0.65, 0.4613, 0.122], ["O", 0.6688, 0.455, 0.0127], ["O", 0.4612, 0.1023, 0.3772], ["B", 0.2903, 0.8634, 0.3747], ["B", 0.589, 0.7025, 0.659], ["B", 0.7994, 0.2977, 0.4702], ["O", 0.0472, 0.8154, 0.7351], ["O", 0.9736, 0.5531, 0.9599], ["O", 0.7892, 0.0957, 0.7659], ["O", 0.6006, 0.7313, 0.141], ["Al", 0.4929, 0.6411, 0.1665], ["B", 0.0305, 0.6285, 0.0241], ["Al", 0.8119, 0.0638, 0.4657], ["O", 0.0864, 0.9276, 0.8962], ["B", 0.964, 0.4429, 0.9955], ["B", 0.8414, 0.4081, 0.1798], ["Al", 0.476, 0.9826, 0.4547], ["O", 0.2088, 0.791, 0.4042], ["Al", 0.7475, 0.6969, 0.5505], ["B", 0.4844, 0.1612, 0.025], ["B", 0.1164, 0.7549, 0.3493], ["O", 0.5385, 0.5844, 0.9429], ["O", 0.4349, 0.9184, 0.1286], ["O", 0.1972, 0.2291, 0.5872], ["O", 0.1517, 0.2451, 0.1809], ["O", 0.4819, 0.0016, 0.5949], ["B", 0.5588, 0.2209, 0.2008], ["O", 0.3853, 0.8595, 0.4458], ["B", 0.4198, 0.2025, 0.3578], ["O", 0.9036, 0.7644, 0.5613], ["O", 0.912, 0.9601, 0.4944], ["Al", 0.4461, 0.6523, 0.8514], ["B", 0.6126, 0.5046, 0.925], ["O", 0.9967, 0.1468, 0.0463], ["O", 0.4872, 0.2748, 0.2809], ["O", 0.2543, 0.823, 0.0552], ["B", 0.8703, 0.4984, 0.4938], ["B", 0.0241, 0.9024, 0.8066], ["B", 0.2742, 0.528, 0.535], ["B", 0.6225, 0.3261, 0.5604], ["O", 0.3215, 0.2473, 0.384], ["B", 0.6981, 0.8833, 0.3726], ["O", 0.2949, 0.0912, 0.1037], ["O", 0.2558, 0.5358, 0.6428], ["O", 0.515, 0.2871, 0.5662], ["O", 0.1822, 0.6731, 0.7663], ["O", 0.1448, 0.2742, 0.7843], ["O", 0.6982, 0.7124, 0.6861], ["O", 0.3671, 0.67, 0.1087], ["O", 0.5402, 0.0631, 0.0353], ["O", 0.1298, 0.9668, 0.121], ["B", 0.2952, 0.1465, 0.0011], ["O", 0.1167, 0.7262, 0.2391], ["B", 0.2602, 0.591, 0.745], ["B", 0.8993, 0.0701, 0.789], ["B", 0.5019, 0.0806, 0.6705], ["O", 0.5998, 0.0889, 0.7294], ["O", 0.2127, 0.4442, 0.48], ["O", 0.0903, 0.6919, 0.5916], ["O", 0.093, 0.5772, 0.1085], ["Al", 0.2858, 0.9415, 0.1457], ["O", 0.7267, 0.4316, 0.199], ["O", 0.1313, 0.5373, 0.2936], ["O", 0.8579, 0.2027, 0.4281], ["O", 0.8283, 0.0647, 0.1166], ["O", 0.4631, 0.6595, 0.3265], ["O", 0.028, 0.7392, 0.0113], ["B", 0.8658, 0.8613, 0.5066], ["O", 0.8989, 0.3698, 0.2694], ["O", 0.3774, 0.4814, 0.3153], ["O", 0.4992, 0.6921, 0.7217], ["B", 0.3409, 0.7475, 0.0279], ["Al", 0.0544, 0.2267, 0.9049], ["O", 0.3946, 0.1786, 0.9561], ["O", 0.9309, 0.9612, 0.7747], ["Al", 0.2116, 0.2961, 0.4595], ["O", 0.3148, 0.3671, 0.1319], ["O", 0.5783, 0.8852, 0.3987], ["O", 0.8631, 0.3822, 0.5037], ["O", 0.5402, 0.4929, 0.1639], ["B", 0.1063, 0.7272, 0.7017], ["B", 0.605, 0.3992, 0.7437], ["Al", 0.7217, 0.0407, 0.2066], ["O", 0.8859, 0.424, 0.0794], ["B", 0.0092, 0.7263, 0.522], ["Al", 0.1117, 0.856, 0.019], ["Al", 0.1298, 0.1117, 0.1012], ["Al", 0.433, 0.4001, 0.2127], ["O", 0.4248, 0.1668, 0.6915], ["O", 0.6423, 0.1588, 0.228], ["O", 0.2875, 0.9356, 0.2917], ["B", 0.9257, 0.1177, 0.1321], ["Al", 0.4981, 0.7598, 0.4343], ["O", 0.645, 0.4677, 0.8213], ["O", 0.0209, 0.744, 0.41], ["B", 0.526, 0.9681, 0.0982], ["O", 0.7406, 0.9978, 0.3497], ["O", 0.6862, 0.2924, 0.4722], ["O", 0.9766, 0.5338, 0.4757], ["O", 0.5085, 0.3374, 0.7584], ["O", 0.3492, 0.5944, 0.4757], ["Al", 0.0804, 0.466, 0.4039], ["B", 0.1714, 0.2506, 0.6875], ["O", 0.5185, 0.2488, 0.095], ["O", 0.0205, 0.3595, 0.949], ["O", 0.7829, 0.567, 0.5006], ["B", 0.3929, 0.5745, 0.3716], ["O", 0.5812, 0.6991, 0.5358], ["O", 0.6323, 0.9304, 0.146], ["B", 0.2297, 0.3103, 0.1567], ["B", 0.6494, 0.8175, 0.1882], ["B", 0.1136, 0.6136, 0.2127], ["O", 0.7248, 0.0751, 0.5775], ["O", 0.9688, 0.1514, 0.8187], ["O", 0.7575, 0.8334, 0.47], ["O", 0.391, 0.7599, 0.9298], ["O", 0.6658, 0.3866, 0.6462], ["O", 0.7171, 0.8119, 0.2783]]}, "structure_after_r2scan": {"lattice_angstrom": [[11.916, 0.016, 0.024], [0.016, 11.817, 0.054], [0.024, 0.054, 12.05]], "sites_fractional": [["O", 0.1745, 0.1819, 0.991], ["O", 0.0707, 0.2988, 0.4012], ["O", 0.9712, 0.1136, 0.226], ["O", 0.3769, 0.5793, 0.7853], ["B", 0.4896, 0.2621, 0.679], ["B", 0.72, 0.0811, 0.6805], ["Al", 0.9759, 0.2448, 0.2961], ["B", 0.6267, 0.4327, 0.1055], ["O", 0.6446, 0.435, 0.9938], ["O", 0.4512, 0.0992, 0.3882], ["B", 0.3003, 0.8468, 0.3715], ["B", 0.6215, 0.734, 0.6818], ["B", 0.8057, 0.3046, 0.449], ["O", 0.0837, 0.8326, 0.7143], ["O", 0.9702, 0.5625, 0.9511], ["O", 0.8059, 0.0991, 0.7513], ["O", 0.6004, 0.7223, 0.1363], ["Al", 0.5034, 0.625, 0.0964], ["B", 0.0357, 0.6284, 0.0159], ["Al", 0.8134, 0.0693, 0.4527], ["O", 0.0956, 0.9229, 0.8915], ["B", 0.9435, 0.4542, 0.9912], ["B", 0.8232, 0.3969, 0.1614], ["Al", 0.474, 0.9808, 0.4659], ["O", 0.2534, 0.741, 0.3594], ["Al", 0.7591, 0.7047, 0.5541], ["B", 0.4727, 0.1589, 0.0369], ["B", 0.1428, 0.7242, 0.34], ["O", 0.5378, 0.5988, 0.9509], ["O", 0.4209, 0.9252, 0.143], ["O", 0.1791, 0.2377, 0.6141], ["O", 0.1098, 0.2652, 0.1948], ["O", 0.4814, 0.9932, 0.6058], ["B", 0.5395, 0.2198, 0.2131], ["O", 0.3855, 0.8546, 0.452], ["B", 0.4064, 0.2001, 0.3705], ["O", 0.931, 0.777, 0.5477], ["O", 0.9213, 0.9711, 0.4762], ["Al", 0.4553, 0.6835, 0.8485], ["B", 0.6023, 0.5084, 0.9166], ["O", 0.9801, 0.1438, 0.0377], ["O", 0.4661, 0.2745, 0.2899], ["O", 0.2483, 0.8231, 0.072], ["B", 0.8781, 0.5115, 0.4671], ["B", 0.0456, 0.9081, 0.7934], ["B", 0.2669, 0.5117, 0.5472], ["B", 0.63, 0.3313, 0.5578], ["O", 0.3099, 0.2415, 0.4089], ["B", 0.698, 0.8805, 0.3755], ["O", 0.2761, 0.106, 0.1334], ["O", 0.245, 0.5089, 0.6565], ["O", 0.5281, 0.2784, 0.5703], ["O", 0.2096, 0.6806, 0.7535], ["O", 0.1512, 0.2987, 0.8113], ["O", 0.7346, 0.7311, 0.6937], ["O", 0.3657, 0.6639, 0.108], ["O", 0.5343, 0.0613, 0.0432], ["O", 0.1202, 0.9711, 0.1217], ["B", 0.2792, 0.1575, 0.0285], ["O", 0.1092, 0.654, 0.2587], ["B", 0.2798, 0.5896, 0.7331], ["B", 0.9162, 0.0749, 0.776], ["B", 0.5105, 0.0741, 0.6766], ["O", 0.6136, 0.0817, 0.7266], ["O", 0.1986, 0.4405, 0.4822], ["O", 0.1135, 0.6949, 0.5807], ["O", 0.1096, 0.561, 0.0837], ["Al", 0.2719, 0.9498, 0.1618], ["O", 0.7046, 0.3958, 0.1781], ["O", 0.133, 0.4577, 0.2501], ["O", 0.8585, 0.2064, 0.4075], ["O", 0.8072, 0.074, 0.1157], ["O", 0.4798, 0.648, 0.3703], ["O", 0.0332, 0.7403, 0.0223], ["B", 0.8813, 0.8691, 0.494], ["O", 0.8887, 0.3467, 0.2377], ["O", 0.3697, 0.4879, 0.3256], ["O", 0.5414, 0.7505, 0.7564], ["B", 0.3341, 0.7504, 0.0379], ["Al", 0.0469, 0.2318, 0.9153], ["O", 0.3788, 0.1732, 0.9742], ["O", 0.9516, 0.9657, 0.7587], ["Al", 0.1959, 0.2859, 0.4794], ["O", 0.2836, 0.3626, 0.1542], ["O", 0.582, 0.8861, 0.4154], ["O", 0.872, 0.3932, 0.4701], ["O", 0.5225, 0.4773, 0.1464], ["B", 0.1343, 0.7354, 0.6874], ["B", 0.6026, 0.4143, 0.7345], ["Al", 0.7049, 0.0417, 0.2082], ["O", 0.8615, 0.4579, 0.0739], ["B", 0.0377, 0.7456, 0.5119], ["Al", 0.1116, 0.8627, 0.0203], ["Al", 0.1079, 0.1229, 0.1221], ["Al", 0.407, 0.4027, 0.2193], ["O", 0.4366, 0.1636, 0.702], ["O", 0.6209, 0.1537, 0.2425], ["O", 0.2704, 0.9338, 0.3079], ["B", 0.9121, 0.1108, 0.123], ["Al", 0.5077, 0.7575, 0.4574], ["O", 0.6276, 0.497, 0.8074], ["O", 0.0616, 0.7725, 0.4044], ["B", 0.5153, 0.9672, 0.1086], ["O", 0.7404, 0.9934, 0.3443], ["O", 0.6929, 0.3017, 0.4681], ["O", 0.9814, 0.5481, 0.4315], ["O", 0.5157, 0.3414, 0.7569], ["O", 0.3518, 0.5734, 0.5022], ["Al", 0.0793, 0.45, 0.3929], ["B", 0.1642, 0.2669, 0.7146], ["O", 0.5043, 0.2473, 0.106], ["O", 0.9881, 0.3592, 0.9551], ["O", 0.7934, 0.5787, 0.4955], ["B", 0.4004, 0.5698, 0.3949], ["O", 0.5964, 0.7138, 0.5649], ["O", 0.6202, 0.9241, 0.1547], ["B", 0.1792, 0.3552, 0.1928], ["B", 0.6398, 0.8078, 0.1936], ["B", 0.1221, 0.5644, 0.1925], ["O", 0.7306, 0.0774, 0.5682], ["O", 0.9856, 0.1565, 0.8096], ["O", 0.7708, 0.8342, 0.4674], ["O", 0.3841, 0.7694, 0.939], ["O", 0.6656, 0.4039, 0.6388], ["O", 0.7031, 0.8005, 0.2861]]}, "run_times": ["r²SCAN and HSE06 on the channel's crystal in our DFT code (8 atoms): 8 s on 16 vCPUs (Intel Xeon).", "melt, quench and vibrations of the glass with PET-MAD, 6 runs (125 atoms): 2,327 to 3,425 s each on 4 vCPUs (AMD EPYC).", "r²SCAN relaxation of the glass in our DFT code, 6 runs (125 atoms): 206 to 721 s each on 16 vCPUs (AMD EPYC, Intel Xeon).", "levels of the glass in our DFT code, once with HSE06 and twice with dielectric-dependent PBE0, 6 runs (125 atoms): 221 to 334 s each on 16 vCPUs (AMD EPYC).", "melt and quench of the insulator on the channel with PET-MAD, 10 runs (305 atoms): 788 to 6,338 s each on 16 vCPUs (AMD EPYC, Intel Xeon).", "r²SCAN relaxation of the stack in our DFT code, 10 runs (401 atoms): 216 to 737 s each on 16 vCPUs (AMD EPYC, Intel Xeon)."]}